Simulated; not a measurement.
{"formula": "TiGe2", "space_group": "Fddd", "property": "surface energy and work function", "of": {"face": "(0 0 1)", "termination": "TiGe2, with TiGe2 at 2.19 Å beneath it as cut"}, "method": {"name": "r²SCAN on a slab", "program": "dft", "known_error": "In our r²SCAN tests, work functions were 0.2 eV too low on average and up to 0.7 (37 faces of 16 crystals), and five elements' mean surface energies within 21% of measurement; compounds' are untested."}, "notes": ["The surface stress is rough: in our test on one face of a metal, it went from 0.8 to 1.9 N/m with the mesh and the thickness.", "The cut breaks 18.4 Ti–Ge (2.62 Å), 9.2 Ge–Ge (2.63 Å) and 9.2 Ti–Ti (3.32 Å) bonds per nm², for the two new faces together.", "The slab is bare and stoichiometric. A learned potential (PET-OMat) chose its cut and starting positions, from which r²SCAN relaxed it. A reconstruction may have been missed, and no other thickness was tried.", "The remaining notes are on the crystal's structure and ground state.", "A real form can lie above another if it is made at high pressure or temperature. DFT can also misrank two forms, as r²SCAN puts rutile above anatase, and hcp Co above bcc."], "caution": "The crystal's structure or ground state is in some doubt; see the notes after the results.", "structure": {"origin_choice": 2, "cell": {"a": 5.037, "b": 8.624, "c": 8.744}, "sites": [["Ti", "8a", 0.125, 0.125, 0.125], ["Ge", "16f", 0.125, 0.457, 0.125]], "relaxed_in": "r²SCAN", "starting_structure": "a calculated one from the Materials Project", "slab": {"atoms": 24, "thickness_A": 17.5, "surface_cell": {"a": 4.99, "b": 4.99, "gamma": 119.4}}}, "values": {"surface_energy_J_per_m2": 1.65, "work_function_eV": 4.17, "tensile_surface_stress_averaged_over_directions_N_per_m": 3.1, "outer_atoms_move_out_from_slab_middle_A": {"Ti": -0.05, "Ge": 0.14}}, "ground_state": {"method": "r²SCAN", "program": "dft", "energy_above_hull_meV_per_atom": 49, "magnetic_order": "none"}, "notes_on_the_results": {"notes": ["The remaining notes are on the crystal's structure and ground state.", "Another structure of this formula, one built by analogy with a form of HfGe₂, in space group Cmcm, lies 10 meV per atom below the crystal."]}, "run_times": {"this_property": ["The learned potential PET-OMat, first guess at the structure, which DFT may not use (6 atoms): 7 s on 4 vCPUs (AMD EPYC).", "The learned potential PET-OMat, screening and relaxations of candidate slabs, 3 runs (at most 112 atoms): from 22 s (1 face) to 2.2 min (14 faces) on 16 vCPUs, summing to 3.0 min.", "r²SCAN relaxation in a fixed cell, 3 runs (cell with vacuum): from 72 s (24 atoms, 64 k-points, 4 steps) to 7.3 min (24 atoms, 64 k-points, 10 steps) on 16 vCPUs, summing to 11 min.", "r²SCAN single point (30 atoms, 77 k-points, cell with vacuum): 7 s on one H100 GPU.", "r²SCAN single point, 3 runs: from 29 s (6 atoms, 2,079 k-points) to 36 s (24 atoms, 121 k-points, cell with vacuum) on 16 vCPUs (AMD EPYC), summing to 94 s.", "r²SCAN single point, 2 runs (6 atoms): 24 s (1,815 k-points) and 24 s (1,936 k-points) on 4 vCPUs (AMD EPYC).", "Together these used 4.3 vCPU-hours and 7 s of an H100.", "These runs were for 3 cuts of its faces together."]}}